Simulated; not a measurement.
{"formula": "Cu2O", "space_group": "Pn-3m", "property": "a dopant's or impurity's charge states, levels and formation energy", "of": {"defect": "interstitial B"}, "series": ["Guests between the atoms in Cu2O (Pn-3m)", "B between the atoms in different crystals"], "results": {"r²SCAN": {"method": {"name": "r²SCAN supercell at one k-point, searched from several starting structures in PBEsol, corrected for its size, and set against HSE06's band edges", "program": "VASP 6.6.1 for the supercells and the alignment of the band edges, and our DFT code for the host's permittivities, gap in HSE06 and competing phases, with our own scripts for the search, the relaxations and the size correction", "known_error": "As it's run here, against 10 measured levels of interstitials (all in Si or Ge), this method was 0.08 eV off on average, or 7% of the gap (18% at worst), where guessing mid-gap is 27% off. Any that it didn't find in the gap (2) count as at its edge. That passed our mark. The tests of the method as it's run here weren't blind: the calculation, and our rules for which values count, were refined after results on those cases had been seen, though nothing was fitted to them. Formation energies were checked only for 8 interstitial 3d metals in Si, and were 0.43 eV (16%) from measured ones on average, and mostly too low.", "formation_energies": "They are VASP's, and aren't shifted to our DFT code's, since no repeat in that code gave one. Only one of the host's elements is set by our DFT code's formation energy of the host. VASP's PAW files here are lighter, and on 247 binary compounds such files' formation energies differed from our DFT code's by 2% on average, but by up to 0.6 eV an ion in oxides."}, "values": {"stable_charges": null, "transition_levels": null, "formation_energy_with_fermi_level_at_valence_band_top_eV": null, "formation_energy_with_fermi_level_in_mid_gap_eV": null}}, "HSE06": {"method": {"name": "HSE06 supercell at one k-point, with the atoms relaxed from where r²SCAN left them after a search in PBEsol, and also from where the other hybrid did, and corrected for its size", "program": "Our DFT code, after the semilocal runs in VASP 6.6.1, with our own scripts for the search, the relaxations and the size correction", "known_error": "As it's run here, against 9 measured levels of interstitials (all in Si or Ge), this method was 0.13 eV off on average, or 12% of the gap (28% at worst), where guessing mid-gap is 26% off. Any that it didn't find in the gap (2) count as at its edge. That missed our pass mark, since it lacked over a fifth of the levels. It gave no value for 1 more. The tests of the method as it's run here weren't blind: the calculation, and our rules for which values count, were refined after results on those cases had been seen, though nothing was fitted to them."}, "values": {"stable_charges": null, "transition_levels": null}}, "DD-RSH-CAM": {"method": {"name": "DD-RSH-CAM supercell at one k-point, with the atoms relaxed from where r²SCAN left them after a search in PBEsol, and corrected for its size", "program": "Our DFT code, after the semilocal runs in VASP 6.6.1, with our own scripts for the search, the relaxations and the size correction", "known_error": "As it's run here, against 9 measured levels of interstitials (all in Si or Ge), this method was 0.23 eV off on average, or 20% of the gap (54% at worst), and mostly too high, where guessing mid-gap is 26% off. Any that it didn't find in the gap (2) count as at its edge. That missed our pass mark, since it lacked over a fifth of the levels. It gave no value for 1 more. The tests of the method as it's run here weren't blind: the calculation, and our rules for which values count, were refined after results on those cases had been seen, though nothing was fitted to them."}, "values": {"stable_charges": null, "transition_levels": null}}}, "explaining_quantities": {"about": "These are for the first supercell, and the charges that came out stable, except those whose energy is only an estimate. Each functional relaxes from the last one's structure, and stops once it's predicted to gain under 8 meV more (16 in r²SCAN, after its first step), so distances may be a few hundredths of an Å off its own minimum, or still the last one's. One k-point can split bonds that should be equal, by as much as 6% for a soft centre in a narrow gap, and so a splitting of that size doesn't show a real distortion. A guest's move off its site may be false too. Orbitals are Kohn–Sham ones at the supercell's one k-point, which misses the band edges, and count from that functional's own valence-band top with no correction for the cell's charge, so they aren't transition levels. The nearest atoms needn't all be bonded.", "host_band_edges_on_r²SCAN's_structure_with_the_mean_potentials_aligned": {"r²SCAN": {"valence_band_top_eV": 0.0, "conduction_band_bottom_eV": 0.79}, "HSE06": {"valence_band_top_eV": -0.82, "conduction_band_bottom_eV": 1.21}}, "r²SCAN": {"moments_and_shares": "within VASP's atomic spheres", "by_charge": {"+1": {"is_settled": false, "nearest_atoms_Å": {"O": [1.29], "Cu": [1.89, 1.92, 2.55]}, "largest_move_of_a_host_atom_Å": 1.0, "the_cell's_moment_μB": 0, "highest_filled_orbital": {"eV": -0.17, "percent_on_the_guest": 0}, "lowest_empty_orbital": {"eV": 1.17, "percent_on_the_guest": 4}}, "0": {"is_settled": false, "nearest_atoms_Å": {"O": [1.34], "Cu": [1.97, 1.97, 2.01]}, "largest_move_of_a_host_atom_Å": 1.03, "the_cell's_moment_μB": 1, "moment_on_the_guest_μB": 0.06, "highest_filled_orbital": {"eV": 0.44, "percent_on_the_guest": 5}, "lowest_empty_orbital": {"eV": 0.72, "percent_on_the_guest": 5}}}}, "HSE06": {"moments_and_shares": "Hirshfeld's and Voronoi's, in our DFT code", "by_charge": {"+1": {"is_settled": false, "nearest_atoms_Å": {"O": [1.26], "Cu": [1.9, 1.92, 2.53]}, "largest_move_of_a_host_atom_Å": 0.99, "the_cell's_moment_μB": 0, "highest_filled_orbital": {"eV": -0.16, "percent_on_the_guest": 0}, "lowest_empty_orbital": {"eV": 2.24, "percent_on_the_guest": 18}}, "0": {"is_settled": false, "nearest_atoms_Å": {"O": [1.31], "Cu": [1.96, 2.0, 2.02]}, "largest_move_of_a_host_atom_Å": 1.0, "the_cell's_moment_μB": 1, "moment_on_the_guest_μB": 0.11, "highest_filled_orbital": {"eV": 0.77, "percent_on_the_guest": 12}, "lowest_empty_orbital": {"eV": 1.74, "percent_on_the_guest": 11}}, "-1": {"is_settled": false, "nearest_atoms_Å": {"O": [1.37], "Cu": [1.98, 2.0, 2.01]}, "largest_move_of_a_host_atom_Å": 0.94, "the_cell's_moment_μB": 0, "highest_filled_orbital": {"eV": 0.96}, "lowest_empty_orbital": {"eV": 2.54, "percent_on_the_guest": 4}}}}, "DD-RSH-CAM": {"moments_and_shares": "Hirshfeld's and Voronoi's, in our DFT code", "by_charge": {"+1": {"is_settled": false, "nearest_atoms_Å": {"O": [1.25], "Cu": [1.92, 1.94, 2.52]}, "largest_move_of_a_host_atom_Å": 0.99, "the_cell's_moment_μB": 0, "highest_filled_orbital": {"eV": -0.1, "percent_on_the_guest": 0}, "lowest_empty_orbital": {"eV": 2.68, "percent_on_the_guest": 20}}, "0": {"is_settled": false, "nearest_atoms_Å": {"O": [1.29], "Cu": [1.98, 2.04, 2.08]}, "largest_move_of_a_host_atom_Å": 0.99, "the_cell's_moment_μB": 1, "moment_on_the_guest_μB": 0.08, "highest_filled_orbital": {"eV": 1.11}, "lowest_empty_orbital": {"eV": 2.75, "percent_on_the_guest": 12}}, "-1": {"is_settled": false, "nearest_atoms_Å": {"O": [1.35], "Cu": [2.01, 2.04, 2.05]}, "largest_move_of_a_host_atom_Å": 0.91, "the_cell's_moment_μB": 0, "highest_filled_orbital": {"eV": 1.35, "percent_on_the_guest": 17}, "lowest_empty_orbital": {"eV": 2.98, "percent_on_the_guest": 3}}}}}, "structure": {"host": {"relaxed_in": "r²SCAN", "relaxed_by": "our DFT code", "origin_choice": 2, "cell": {"a": 4.247}, "sites": [["Cu", "4b", 0, 0, 0], ["O", "2a", 0.25, 0.25, 0.25]], "starting_structure": "a measured one from the Crystallography Open Database"}, "defect_in_r²SCAN": {"supercell_vectors_Å": [[0.0, -4.247, -8.493], [-8.493, 0.0, 4.247], [-4.247, 8.493, 0.0]], "the_16_nearest_atoms_from_the_guest_by_charge_Å": {"+1, not settled": [["O", 1.28, -0.05, -0.16], ["Cu", -1.46, 0.9, 0.8], ["Cu", -1.51, -0.77, -0.89], ["Cu", 1.93, -1.32, 1.0], ["Cu", 1.88, 1.33, -1.22], ["Cu", -0.81, -1.03, 3.04], ["Cu", -0.82, -3.07, 0.95], ["O", -1.92, -2.05, 1.99], ["Cu", -0.9, 1.07, -3.16], ["O", -1.67, -2.1, -2.18], ["Cu", -3.15, -1.05, 1.04], ["Cu", -0.86, 3.16, -1.2], ["O", -1.8, 2.26, 2.02], ["Cu", 1.39, 1.07, 3.07], ["Cu", 1.42, 3.14, 0.87], ["Cu", -3.2, 1.13, -1.13]], "0, not settled": [["O", 1.18, 0.15, -0.62], ["Cu", -1.45, 1.29, 0.3], ["Cu", -0.35, -0.56, 1.86], ["Cu", -1.44, -0.35, -1.35], ["Cu", 1.89, -1.04, 0.65], ["Cu", 1.72, 1.49, -1.71], ["Cu", -1.0, -2.74, 0.62], ["O", -2.04, -1.69, 1.74], ["Cu", 1.2, 1.23, 2.75], ["Cu", -3.19, -0.75, 0.64], ["Cu", 1.3, -2.92, -1.49], ["O", -1.74, -1.75, -2.57], ["O", -1.91, 2.59, 1.59], ["O", 2.3, 2.23, 1.65], ["Cu", 1.34, 3.34, 0.54], ["O", -0.04, 0.18, 3.65]]}}}, "notes": {"on all the methods": ["Charges from +3 to −1 were calculated, in a supercell of 54 atoms whose images lie 9.5 Å apart. There, at one mean-value k-point, away from Γ, VASP relaxed 23 defect structures with PBEsol, and then, with r²SCAN, the best at each charge that the defect held. A relaxation stops, often at its first step in the second functional, once it is predicted to gain under 4 meV more in the first or 8 meV in the second (16 after its first step), and that gain is counted. One that runs out of steps may have up to 50 meV left. The size correction (after Kumagai and Oba) uses a static permittivity of 9.2.", "Only its likeliest places were calculated, so a lower one may have been missed.", "A guest that takes a host atom's site, and leaves that atom between the others, can count as this defect too, but the search often misses such forms. The values aren't compared with those of the two as separate defects, which may cost less.", "Only the nearest neighbours are listed, so longer bonds may be left out.", "Every value leaves out spin–orbit coupling, which in r²SCAN narrows the host's gap by 0.09 eV (11%).", "The host was relaxed with its symmetry kept. On a coarser k-mesh that both codes took, VASP's gap with the supercell's PAW files differs from our DFT code's in HSE06 by +0.007 eV (+0.4%), and in DD-RSH-CAM by +0.018 eV (+0.8%).", "DD-RSH-CAM's share of exact exchange comes from the electronic permittivity in r²SCAN, and wasn't made self-consistent. Fitted to the screening in the random-phase approximation on r²SCAN's bands, its inverse range is 1.37 Å⁻¹.", "The search can miss a lower structure. In the quickest 59 settled defects of a random sample, twelve further random starting structures at each charge that they held lowered the least energy at some Fermi level by over 0.1 eV in 8, in r²SCAN's first supercell, and by up to 1.3 eV (26% of that gap). This record's search had no such random structures.", "To scale any error here, 0.1 eV is 4.9% of this crystal's gap in HSE06. The tests and other runs of ours that the methods' notes cite mostly used earlier builds of the programs."], "on r²SCAN": ["The band edges are HSE06's, by our DFT code, 2.0 eV apart, with the top placed by VASP. Aligned by the mean electrostatic potential, HSE06's valence-band top lies 0.82 eV below r²SCAN's, and its conduction-band bottom 0.42 eV above r²SCAN's, whose gap is 0.79 eV with the supercell's settings. Unless it is said below, a deep level stays put while those edges move, so its depth changes by that edge's shift.", "The defect's levels aren't settled, since at a charge of −1 a rearrangement reached the far half of the cell. Started from the same rearrangement, the perfect supercell gains nothing that matters in PBEsol, so the rearrangement is the defect's own, and reaches too far for this cell.", "The study goes on without counting those runs of the defect, so none of the numbers below is settled. As the Fermi level rises through the gap, the defect's charge goes from +1 to 0. (+1/0) lies 0.99 eV above the valence-band top and 1.04 eV below the conduction-band bottom.", "At a charge of +1, it has 1 O at 1.29 Å, and one O atom has moved 1.0 Å away from it. At a charge of 0, with one unpaired electron and 54% of the atoms' spin on four Cu, one B and one O, it has 1 O at 1.34 Å, and one Cu atom has moved 1.0 Å towards it.", "Formation energy, not settled: 5.65 eV with the Fermi level in mid-gap (4.66 eV at the valence-band top and 5.65 eV at the conduction-band bottom), under the conditions of growth that favour the defect most, with a chemical potential, counted from the element at 0 K, of −4.19 eV for B, in equilibrium with elemental Cu, solid CuO from the Materials Project and solid CuB₂O₄ from the Materials Project. These energies put the crystal 34 meV per atom above its competing phases of other formulas, so it is taken as level with them, which narrows the chemical potentials' range or fixes them.", "At a charge of +1 the defect can capture an electron from the conduction-band bottom, which frees 1.04 eV. Its luminescence isn't settled, since its levels aren't, so these numbers are only for information. The atoms then move, by 9.2 amu^½ Å in mass-weighted distance, and give 0.85 eV to phonons, so the emission peaks at 0.19 eV. By the forces that set off that motion, the phonons' mean energy is 7 meV, and so the Huang–Rhys factor is 124. That makes the band 0.18 eV wide at half its height in the cold, and 0.49 eV at 300 K. The two states' parabolas cross 0.01 eV up, which is the classical barrier to capture without light. Any error in HSE06's gap passes into these energies.", "At a charge of −1 at least one starting structure didn't settle, or moved atoms too far out for this cell, and is left out.", "These further numbers aren't settled. Another state at a charge of −1 isn't counted, since a rearrangement reached the far half of the cell. If it is counted, then by r²SCAN's own states, at +3, +2, +1, 0 and −1, (0/−1) lies 0.36 eV below the conduction-band bottom.", "The chemical potentials rest on energies at 0 K in r²SCAN, by our DFT code, of the elements, the host and any competing phases, each relaxed within its symmetry and searched for lower magnetic states in small cells. Those phases were picked from lists of known and predicted crystals by earlier calculations and learned potentials' estimates, so one may have been missed. Unmeasured cells that seem to be only the host with a little of the guest weren't counted."], "on HSE06": ["The defect's levels aren't settled, since at a charge of −1 a rearrangement reached the far half of the cell. Started from the same rearrangement, the perfect supercell gains nothing that matters in PBEsol, so the rearrangement is the defect's own, and reaches too far for this cell. The study goes on without counting those runs of the defect, so none of the numbers below is settled.", "Our DFT code then relaxed the perfect cell and seven of the defect's structures in HSE06, on the same lattice. The perfect cell's atoms moved by up to 0.01 Å, which gained 0.01 eV, and the defect's structures were given the same moves beforehand. The valence-band top is the perfect cell's highest level, moved by HSE06's step from its k-point to the true top, and the gap of 2.0 eV is HSE06's by our DFT code.", "At each structure's end our DFT code searched for a lower electronic state, with the net spin free. The atoms were held in that search, so it can miss a state that is lower only once they have moved. At a charge of +3 it found a state 0.13 eV lower, with a net moment of 0.0 μB, which isn't counted, since a carrier is in a band or a wide orbital there, which gains too much by exchange with itself in so small a cell.", "At a charge of +3 the defect was also relaxed from the structure and spin that it has in DD-RSH-CAM, which gave no clearly lower state that it holds tightly.", "As the Fermi level rises through the gap, the defect's charge goes from +1 to 0, then −1. (+1/0) lies 1.12 eV above the valence-band top and 0.91 eV below the conduction-band bottom. (0/−1) lies 1.73 eV above the valence-band top and 0.30 eV below the conduction-band bottom.", "Counting from the valence-band top, the study from r²SCAN's energies, in the same gap, has (+1/0) at 0.99 eV.", "At a charge of +1, it has 1 O at 1.26 Å, and one O atom has moved 1.0 Å away from it. At a charge of 0, with one unpaired electron and 60% of the atoms' spin on four Cu, one B and one O, it has 1 O at 1.31 Å, and one O atom has moved 1.0 Å away from it. At a charge of −1, it has 1 O at 1.37 Å, and one Cu atom has moved 0.9 Å towards it.", "The defect's own relaxation in HSE06 gained 1.66 eV at +3, 0.04 eV at +2, 0.08 eV at +1, 0.09 eV at 0 and 0.33 eV at −1.", "At a charge of 0 the defect can capture a hole from the valence-band top, which frees 1.12 eV. Its luminescence isn't settled, since its levels aren't, so these numbers are only for information. The atoms then move, by 8.4 amu^½ Å in mass-weighted distance, and give 0.39 eV to phonons, so the emission peaks at 0.74 eV. Of that relaxation, 0.03 eV is the correction for the cell's size, mostly for the ions' polarisation beyond it. The motion and its forces are only those within the cell. By the forces that set off that motion, the phonons' mean energy is 47 meV, and so the Huang–Rhys factor is 8.2. That makes the band 0.32 eV wide at half its height in the cold, and 0.37 eV at 300 K. The two states' parabolas cross 0.35 eV up, which is the classical barrier to capture without light. Any error in HSE06's gap passes into these energies.", "At a charge of −1 at least one starting structure didn't settle, or moved atoms too far out for this cell, and is left out.", "These further numbers aren't settled. Another state at a charge of −1 isn't counted, since a rearrangement reached the far half of the cell before the hybrid's own relaxation. If it is counted, then by HSE06's own states, at +3, +2, +1, 0 and −1, (0/−1) lies 0.48 eV below the conduction-band bottom."], "on DD-RSH-CAM": ["The defect's levels aren't settled, since at a charge of −1 a rearrangement reached the far half of the cell. Started from the same rearrangement, the perfect supercell gains nothing that matters in PBEsol, so the rearrangement is the defect's own, and reaches too far for this cell. The study goes on without counting those runs of the defect, so none of the numbers below is settled.", "Our DFT code then relaxed the perfect cell and six of the defect's structures in DD-RSH-CAM, on the same lattice. The perfect cell's atoms moved by up to 0.01 Å, which gained 0.01 eV, and the defect's structures were given the same moves beforehand. The valence-band top is the perfect cell's highest level, moved by DD-RSH-CAM's step from its k-point to the true top, and the gap of 2.3 eV is DD-RSH-CAM's by our DFT code. DD-RSH-CAM's share of exact exchange falls from 100% at short range to 12% at long range, which is the inverse of the crystal's electronic permittivity, and is half way between at 0.3 Å. In our tests DD-RSH-CAM gives Cu₂O its measured gap, but makes those of CuCl, CuBr and CuI 0.5 to 0.8 eV too wide.", "At each structure's end our DFT code searched for a lower electronic state, with the net spin held, since that search didn't finish in the perfect cell. The atoms were held in that search, so it can miss a state that is lower only once they have moved. For the states that count it found none more than 0.03 eV lower.", "As the Fermi level rises through the gap, the defect's charge goes from +1 to 0, then −1. (+1/0) lies 1.43 eV above the valence-band top and 0.91 eV below the conduction-band bottom. (0/−1) lies 2.23 eV above the valence-band top and 0.11 eV below the conduction-band bottom.", "Counting from the valence-band top, the study from r²SCAN's energies, in HSE06's gap of 2.0 eV, has (+1/0) at 0.99 eV. That puts (+1/0) 1.04 eV below HSE06's conduction-band bottom.", "At a charge of +1, it has 1 O at 1.25 Å, and one O atom has moved 1.0 Å away from it. At a charge of 0, with one unpaired electron, it has 1 O at 1.29 Å, and one O atom has moved 1.0 Å away from it. At a charge of −1, it has 1 O at 1.35 Å, and one Cu atom has moved 0.9 Å towards it.", "The defect's own relaxation in DD-RSH-CAM gained 3.04 eV at +3, 0.20 eV at +2, 0.21 eV at +1, 0.27 eV at 0 and 0.59 eV at −1.", "At a charge of 0 the defect can capture a hole from the valence-band top, which frees 1.43 eV. Its luminescence isn't settled, since its levels aren't, so these numbers are only for information. The atoms then move, by 7.9 amu^½ Å in mass-weighted distance, and give 0.61 eV to phonons, so the emission peaks at 0.82 eV. Of that relaxation, 0.05 eV is the correction for the cell's size, mostly for the ions' polarisation beyond it. The motion and its forces are only those within the cell. By the forces that set off that motion, the phonons' mean energy is 43 meV, and so the Huang–Rhys factor is 14. That makes the band 0.38 eV wide at half its height in the cold, and 0.46 eV at 300 K. The two states' parabolas cross 0.27 eV up, which is the classical barrier to capture without light. Any error in DD-RSH-CAM's gap passes into these energies.", "At a charge of −1 at least one starting structure didn't settle, or moved atoms too far out for this cell, and is left out. ", "These further numbers aren't settled. Another state at a charge of −1 isn't counted, since a rearrangement reached the far half of the cell before the hybrid's own relaxation. If it is counted, then by DD-RSH-CAM's own states, at +3, +2, +1, 0 and −1, (0/−1) lies 0.20 eV below the conduction-band bottom."]}, "run_times": ["HSE06 single point, with a search for lower states, in our DFT code, 2 runs (54 to 55 atoms): 175 to 524 s each on 8 vCPUs (AMD EPYC, Intel Xeon).", "HSE06 relaxation, with a search for lower states, in our DFT code, 9 runs (54 to 55 atoms): 206 to 3,618 s each on 8 vCPUs (AMD EPYC, Intel Xeon).", "HSE06 band edges of the host in our DFT code (6 atoms): 7 s on 16 vCPUs (AMD EPYC).", "DD-RSH-CAM single point, with a search for lower states, in our DFT code, 2 runs (54 to 55 atoms): 172 to 2,464 s each on 8 vCPUs (AMD EPYC, Intel Xeon).", "DD-RSH-CAM relaxation, with a search for lower states, in our DFT code, 8 runs (54 to 55 atoms): 313 to 3,223 s each on 8 vCPUs (AMD EPYC, Intel Xeon).", "DD-RSH-CAM band edges of the host in our DFT code (6 atoms): 8 s on 16 vCPUs (AMD EPYC)."]}